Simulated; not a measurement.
{"formula": "Ta5Nb5Mo2", "space_group": "C2/m", "property": "optical response and colour of a metal", "method": {"name": "r²SCAN", "program": "dft", "known_error": "In our tests on 21 metals, its reflectance near 633 nm missed the measured one by 4 percentage points in the median, but by 19 to 28 in copper, TiN and AuAl₂, and in an earlier test by 38 in VN."}, "notes": ["The spectrum is that of independent particles, without local fields or spin–orbit coupling. The free electrons' damping isn't calculated, but taken as 0.1 eV. The transitions between bands are smeared by 0.1 eV, and their lifetimes, which would smooth peaks and dips, are left out.", "A reflectance is a flat surface's at normal incidence, and the colour is that of its mirror reflection in daylight. They and ε are means over polarisations. The film is free-standing and has that mean ε, and the sunlight is AM1.5G. The sphere is far smaller than the wavelength, and a value for a range is a mean over photon energy.", "The lowest plasmon is taken as the first energy at which ε₁ rises through zero with an ε₂ under 2, or under 5 if that zero is sharp. The strongest peak of energy loss can lie far higher. Over 8 eV ε₁ often grazes zero, so the plasmon can be many eV wide, and another zero could have counted. Its energy hasn't been tested against measurement."], "structure": {"cell": {"a": 13.818, "b": 4.648, "c": 7.974, "beta": 124.62}, "sites": [["Ta", "2a", 0, 0, 0], ["Ta", "4i", 0.0847, 0, 0.7444], ["Ta", "4i", 0.2502, 0, 0.2546], ["Nb", "2d", 0, 0.5, 0.5], ["Nb", "4i", 0.3382, 0, 0.0031], ["Nb", "4i", 0.4112, 0, 0.7396], ["Mo", "4i", 0.1665, 0, 0.4991]], "relaxed_in": "r²SCAN", "starting_structure": "a calculated one from the Alexandria database"}, "values": {"unscreened_plasma_energy_of_free_electrons_eV": 6.22, "least_unscreened_plasma_energy_over_polarisations_eV": 6.15, "polarisation_of_plasmon_and_onset": "none, as they are those of the mean ε", "lowest_plasmon_eV": 14.09, "interband_onset_eV": null, "reflectance_percent": {"450 nm": 53, "550 nm": 51, "633 nm": 54, "650 nm": 55}, "permittivity_at_633_nm": {"ε1": -2.4, "ε2": 17}, "interband_ε2": {"0.5 eV": 93, "0.75 eV": 35, "1 eV": 17, "1.25 eV": 14, "1.5 eV": 15, "2 eV": 17, "3 eV": 20, "5 eV": 19}, "plasmonic_quality_−ε1/ε2_at_633_nm": 0.14, "colour_CIELAB": {"L*": 77, "a*": 2, "b*": -1, "C*": 2}, "sunlight_absorbed_by_an_opaque_piece_percent": 32, "daylight_through_a_10_nm_film_percent": 24, "width_of_hyperbolic_range_eV": 0.0, "absorption_of_a_small_sphere_in_water_um2_per_um3": {"400 to 700 nm": 13, "700 to 1350 nm": 4.8}, "mean_interband_ε2_from_800_to_2500_nm": 27}, "ground_state": {"method": "r²SCAN", "program": "dft", "energy_above_hull_meV_per_atom": 31, "magnetic_order": "none"}, "notes_on_the_results": {"notes": ["The free electrons' plasma energy is 6.22 eV (6.3 along b, 6.3 at 55° from c and 6.1 at 20° from a). The mean ε₁ first rises through zero at 2.11 eV, but with an ε₂ of 18 that is too damped to count as a plasmon. The lowest zero that is sharp, or has little loss, is the plasmon at 14.09 eV.", "Up to 8 eV, the mean ε₂ of the transitions between bands has local peaks of 20 at 2.8 eV and 19 at 5.0 eV. It is already over 1 at 0.3 eV, the lowest energy that is looked at, so no onset is given. A clear window, in which it stays under 1 just above the plasmon, is looked for only where the plasmon lies under 5 eV.", "The absorption of a small sphere of it in water has no strong, clear peak between 0.5 and 5 eV, but rises to 27 μm² per μm³ by 5 eV. The sphere's plasmon needs ε₁ near −3.5 and a small ε₂.", "From 3.65 eV to 4.32 eV, ε₁ is negative for one polarisation and positive for another, and that is the widest of several such stretches. But to count as hyperbolic it has to be larger in size than ε₂ in both, and no such range is 0.05 eV wide. Within that stretch it comes nearest at 3.80 eV, where ε is −0.18 + 16i at 53° from a and 0.44 + 16i at 19° from c."]}, "run_times": {"this_property": ["r²SCAN single point with independent-particle optics (12 atoms, 288 k-points, 144-point k-mesh for the optics, 206 bands, k·p interpolation between the k-points): 39 s on 16 vCPUs (AMD EPYC)."]}}